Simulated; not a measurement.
{"formula": "Ti4InGeC2", "space_group": "P-6m2", "property": "relaxed structure and formation energy", "method": {"name": "r²SCAN", "program": "dft", "known_error": "On alloys and other crystals with few anions or none in our tests, it missed measured formation enthalpies by 0.05 eV per atom and volumes by 1.5% on average. Its competing phases and elements may have used any of our builds. Put on one zero, their energies agreed within 0.13 meV per atom in nine of ten, but about one magnetic run in fifty ended in another state."}, "notes": ["A learned potential took the relaxation's first steps, and DFT finished it. No distortion of lower symmetry was looked for, except any that an order of spins or orbitals brings, so the crystal may be unstable against one.", "The hull is built from a list of measured and predicted phases of these elements, in the same method. Most of those were relaxed by a learned potential and then loosely by DFT, which in a few left the potential's cell as it was.", "In our tests the cohesive energies of 22 transition metals missed by 0.4 eV per atom on average, and a compound carries its elements' errors in proportion.", "The states at the Fermi level are averaged over about 0.1 eV.", "A label such as Ti1 counts that element's sites, in the structure's order.", "Our list of phases has no other structure of this formula, so none was compared."], "structure": {"cell": {"a": 3.11, "c": 13.516}, "sites": [["Ti", "2g", 0, 0, 0.3461], ["Ti", "2h", "1/3", "2/3", 0.1791], ["In", "1a", 0, 0, 0], ["Ge", "1d", "1/3", "2/3", 0.5], ["C", "2i", "2/3", "1/3", 0.2611]], "relaxed_in": "r²SCAN", "before_relaxation": {"source": "a calculated one from the Open Quantum Materials Database", "space_group": "P-6m2", "cell": {"a": 3.119, "c": 13.57}, "sites": [["Ti", "2g", 0, 0, 0.3457], ["Ti", "2h", "1/3", "2/3", 0.1786], ["In", "1a", 0, 0, 0], ["Ge", "1d", "1/3", "2/3", 0.5], ["C", "2i", "2/3", "1/3", 0.2606]]}}, "values": {"formation_energy_eV_per_atom": -0.84, "energy_above_hull_meV_per_atom": 9, "cohesive_energy_eV_per_atom": 5.87, "band_gap_eV": 0.0, "states_at_fermi_level_per_eV_per_atom": 0.38, "unenhanced_sommerfeld_coefficient_mJ_per_K2_per_mol_of_atoms": 0.89, "density_g_per_cm3": 5.91, "volume_Å3_per_atom": 14.15, "magnetic_order": "none", "dimensions_of_bonding": 3, "is_polar": false, "nearest_neighbours_Å": {"Ti–C": 2.11, "Ti–Ge": 2.75, "Ti–In": 3.01}, "neighbours": {"Ti1": "3 C at 2.13 Å, 3 Ge at 2.75 Å and 9 Ti (3 at 2.88 and 6 at 3.11 Å)", "Ti2": "3 C at 2.11 Å, 9 Ti (3 at 2.88 and 6 at 3.11 Å) and 3 In at 3.01 Å", "In": "6 Ti at 3.01 Å and 6 In at 3.11 Å [anticuboctahedron]", "Ge": "6 Ti at 2.75 Å and 6 Ge at 3.11 Å [anticuboctahedron]", "C": "6 Ti (3 at 2.11 and 3 at 2.13 Å) [CTi₆ octahedron, angles 86 to 95°]"}, "lowest_mixture_of_other_formulas": [{"formula": "Ti3InC2", "space_group": "P6_3/mmc", "share_of_atoms": 0.485, "formation_energy_eV_per_atom": -0.887, "structure_is_by_analogy": true}, {"formula": "Ti10Ge6C", "space_group": "P-31m", "share_of_atoms": 0.25, "formation_energy_eV_per_atom": -0.83, "structure_is_by_analogy": true}, {"formula": "Ti3GeC2", "space_group": "P6_3/mmc", "share_of_atoms": 0.221, "formation_energy_eV_per_atom": -0.951, "structure_is_from": "the Materials Project"}, {"formula": "In", "share_of_atoms": 0.044}], "energy_above_that_mixture_meV_per_atom": 9}, "notes_on_the_results": {"notes": ["Through its 3 C, each Ti shares edges with 3 Ti, and corners with 9 Ti (Ti–C–Ti 94 to 179°). That count leaves out In and Ge.", "The formation energy is relative to ω-Ti (lower in r²SCAN than its usual form), tetragonal In, diamond Ge and graphite.", "No lower state came from starting with parallel spins."]}, "run_times": {"relaxation_and_ground_state": ["The learned potential PET-MAD, first guess at the structure, which DFT may not use (8 atoms): 13 s on 4 vCPUs (AMD EPYC).", "r²SCAN single point, 5 runs (8 atoms): from 7 s (363 k-points, light settings) to 17 s (1,024 k-points) on 4 vCPUs (AMD EPYC), summing to 60 s.", "r²SCAN relaxation (8 atoms, 432 k-points, 5 steps): 19 s on 4 vCPUs (AMD EPYC).", "r²SCAN relaxation (8 atoms, 1,024 k-points, 4 steps): 12 s on 16 vCPUs (Intel Xeon).", "r²SCAN single point with band energies (8 atoms, 507 k-points, bands at 164 k-points): 26 s on 4 vCPUs (AMD EPYC).", "Together these used 11 vCPU-minutes."]}}